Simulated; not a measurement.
{"formula": "BaSrCuGeSi2", "space_group": "Fmmm", "property": "electric field gradients and quadrupole couplings", "method": {"name": "r²SCAN", "program": "dft", "known_error": "In our tests on 74 crystals, 83 quadrupole couplings of various elements lay typically 10% from the measured ones, and within 25% four times in five, though small ones can be far off."}, "notes": ["The gradients are for atoms at rest. Vzz is the tensor's principal value of largest size. A coupling is the size of eQVzz/h, for the isotope's tabulated quadrupole moment Q (Stone, IAEA, INDC(NDS)-0833, 2021)."], "caution": "Some of these results are doubtful; see the notes after them.", "structure": {"cell": {"a": 8.385, "b": 9.742, "c": 14.378}, "sites": [["Ba", "8h", 0, 0.244, 0], ["Sr", "8f", 0.25, 0.25, 0.25], ["Cu", "8i", 0, 0, 0.3368], ["Ge", "8i", 0, 0, 0.1702], ["Si", "16n", 0.245, 0, 0.4162]], "relaxed_in": "r²SCAN", "starting_structure": "a calculated one from the Open Quantum Materials Database"}, "values": {"sites": {"Ba": {"Vzz_1e21_V_per_m2": -4.63, "asymmetry": 0.85, "isotope": "137Ba", "quadrupole_coupling_size_MHz": 26.4, "highest_NQR_line_MHz": 14.7}, "Sr": {"Vzz_1e21_V_per_m2": -1.88, "asymmetry": 0.47, "isotope": "87Sr", "quadrupole_coupling_size_MHz": 13.8, "highest_NQR_line_MHz": 2.27}, "Cu": {"Vzz_1e21_V_per_m2": 6.11, "asymmetry": 0.23, "Vzz_axis": "along b", "isotope": "63Cu", "quadrupole_coupling_size_MHz": 32.5, "highest_NQR_line_MHz": 16.4}, "Ge": {"Vzz_1e21_V_per_m2": 5.97, "asymmetry": 0.39, "isotope": "73Ge", "quadrupole_coupling_size_MHz": 28.3, "highest_NQR_line_MHz": 4.66}, "Si": {"Vzz_1e21_V_per_m2": 2.52, "asymmetry": 0.29}}}, "ground_state": {"method": "r²SCAN", "program": "dft", "energy_above_hull_meV_per_atom": 13, "magnetic_order": "none"}, "notes_on_the_results": {"notes": ["By Löwdin's projections, Cu's d orbitals hold 9.72 electrons, and dxy + dx²−y² − (dxz + dyz)/2 − dz² is −0.05, with z along the axis of Vzz. These counts move charge from anions to cations, so they compare only between sites with like neighbours, and to about 0.03 electron. A positive imbalance makes Vzz more positive, but uneven p orbitals, which aren't counted, often outweigh it.", "At Ba, Sr, Ge and Si, a coarser mesh of k-points may change the gradient by up to a quarter, or by 0.04 × 10²¹ V/m² where it is small.", "Where the asymmetry is near 1, Vzz's sign and axis say little."]}, "run_times": {"this_property": ["r²SCAN single point with electric field gradients (12 atoms, 720 k-points): 23 s on 16 vCPUs (AMD EPYC).", "r²SCAN single point with electric field gradients (12 atoms, 288 k-points): 31 s on 4 vCPUs (AMD EPYC).", "r²SCAN single point (12 atoms, 288 k-points): 42 s on 4 vCPUs (AMD EPYC).", "Together these used 11 vCPU-minutes."]}}